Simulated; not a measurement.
{"formula": "YF3", "space_group": "Pnma", "property": "quasiparticle band gap", "method": {"name": "G₀W₀ from r²SCAN, without phonons or spin–orbit coupling, but for the values that name the coupling", "program": "dft", "known_error": "In our tests on 11 crystals to which it gave over 7 eV, G₀W₀ from r²SCAN missed the measured band gap by 0.45 eV on average and by up to 0.9, and was too wide in all five oxides and too narrow in three of four fluorides."}, "notes": ["For the gap with spin–orbit coupling, each band edge is moved as the coupling moves it in r²SCAN.", "Excitons absorb light below this gap: in our calculations on halides by 0.1 eV in a network with a narrow gap, as in PbI₂, and by 0.5 to 2.3 eV where the gap is wide or the complexes are separate, as in NaCl, LiF and Cs₂TiBr₆.", "The DFT code gives the quasiparticle levels, and our own scripts extrapolate them in plane waves and k-points and interpolate them onto a denser mesh of k-points.", "Coordinates of k are in the reciprocal axes of the conventional cell."], "caution": "Some of these results are doubtful; see the notes after them.", "values": {"band_gap_eV": 12.26, "gap_type": "direct, or nearly so", "valence_top_at": "Γ", "conduction_bottom_at": "Γ", "least_direct_gap_eV": 12.26, "numerical_error_eV": 0.15, "quasiparticle_weight_at_valence_top": 0.81, "quasiparticle_weight_at_conduction_bottom": 0.87, "gap_between_the_same_states_in_r²SCAN_eV": 8.8, "gap_between_the_same_states_with_bare_exchange_eV": 21.2, "band_gap_with_spin_orbit_eV": 12.25, "least_direct_gap_with_spin_orbit_eV": 12.25}, "structure": {"cell": {"a": 6.376, "b": 6.863, "c": 4.377}, "sites": [["Y", "4c", 0.1311, 0.25, 0.062], ["F", "4c", 0.4774, 0.25, 0.9118], ["F", "8d", 0.1653, 0.5632, 0.8796]], "relaxed_in": "r²SCAN", "starting_structure": "a measured one from the Crystallography Open Database"}, "ground_state": {"method": "r²SCAN", "program": "dft", "energy_above_hull_meV_per_atom": 0, "band_gap_eV": 8.67, "magnetic_order": "none"}, "notes_on_the_results": {"notes": ["Other k-points, in another valley or along a flat band, lie so near an edge in energy that whether the gap is direct is too close to tell.", "In r²SCAN the valence-band top is at a point near k = (0, 0, 0.48), where G₀W₀'s band is too near its own top to tell which is higher.", "In r²SCAN the conduction-band bottom lies elsewhere, at a point near k = (0, 0, 0.48). G₀W₀ puts the band there 0.17 eV above its own bottom.", "On 32 k-points, with the screening and the empty bands cut off at 100 eV, G₀W₀'s gap is an unconverged 11.64 eV. Extrapolating the mesh, from 16 and 32 points, changes that by −0.01 eV. Extrapolating the basis, by runs with harder PAW files and cutoffs of up to 260 eV on a coarser mesh, and by a remainder that is fitted to higher cutoffs in small cells, changes it by +0.62 eV. The numerical error is about ±0.15 eV, mostly from the basis.", "Spin–orbit coupling changes r²SCAN's gap by under 0.02 eV."]}, "run_times": {"this_property": ["G₀W₀@r²SCAN quasiparticle energies with their ground state, 5 runs (16 atoms): from 29 s (2 k-points, 499 bands, 100 eV screening cutoff) to 42 min (2 k-points, 1,887 bands, 260 eV screening cutoff) on 4 vCPUs, summing to 56 min.", "G₀W₀@r²SCAN quasiparticle energies with their ground state (16 atoms, 32 k-points, 499 bands, 100 eV screening cutoff): 7.6 min on 16 vCPUs (AMD EPYC).", "r²SCAN single point with band energies, 2 runs (16 atoms, 48 k-points): 10 s (bands at 3 k-points) and 11 s (bands at 7 k-points) on 4 vCPUs.", "r²SCAN+SOC single point with band energies (16 atoms, 48 k-points, with a search for the band edges): 3.0 min on 16 vCPUs (AMD EPYC).", "Together these used 6.6 vCPU-hours."]}}